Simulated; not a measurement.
{"formula": "CaMnOSe", "space_group": "Cmc2_1", "property": "electronic permittivity and Born charges", "method": {"name": "HSE06 perturbation theory, with the ions held, on the structure from r²SCAN, in its magnetic order and averaged over that order's domains", "program": "dft", "known_error": "In our tests of HSE06 on 15 magnetic insulators, beside four in which it gave no value or didn't finish, the electronic permittivity was typically 6% from the measured one, and no crystal's mean error was much over 10%, except in two compounds of Eu, whose values were 20 and 51% too high."}, "notes": ["The indices and the reflectance, at normal incidence, hold well below the gap and above the vibrations, and the polarisability is by Clausius and Mossotti's relation. A single permittivity is a mean over directions, and the single index and the reflectance follow from the mean electronic permittivity. The principal indices are listed lowest first, and the birefringence is their spread.", "Tensors have x along a and y in the plane of a and b, and a Born tensor is that of the atom at its site's listed position, with a row for each direction of the field.", "The structure's stability wasn't tested in HSE06.", "The remaining notes are on the crystal's structure and ground state.", "r²SCAN can choose the wrong magnetic order, or give one to a crystal that really has none."], "caution": "The crystal's structure or ground state is in some doubt; see the notes after the results.", "structure": {"cell": {"a": 3.882, "b": 13.528, "c": 5.949}, "sites": [["Ca", "4a", 0, 0.1629, 0], ["Mn", "4a", 0, 0.4504, 0.1204], ["O", "4a", 0, 0.4262, 0.4495], ["Se", "4a", 0, 0.162, 0.4951]], "relaxed_in": "r²SCAN", "starting_structure": "a calculated one from the Open Quantum Materials Database"}, "values": {"electronic_permittivity": 4.66, "refractive_index": 2.16, "principal_refractive_indices": [2.113, 2.119, 2.239], "birefringence": 0.125, "reflectance_below_the_gap": 0.134, "electronic_polarisability_Å3_per_formula_unit": 10.2, "electronic_permittivity_tensor": [[5.01, 0, 0], [0, 4.49, 0], [0, 0, 4.47]], "born_charges_e": [{"site": "Ca", "mean": 2.46, "tensor": [[2.54, 0, 0], [0, 2.38, 0.08], [0, 0.25, 2.45]]}, {"site": "Mn", "mean": 1.93, "tensor": [[1.77, 0, 0], [0, 2.01, -0.17], [0, -0.3, 2.01]]}, {"site": "O", "mean": -2.36, "tensor": [[-2.03, 0, 0], [0, -2.51, -0.45], [0, -0.26, -2.54]]}, {"site": "Se", "mean": -2.03, "tensor": [[-2.28, 0, 0], [0, -1.88, 0.12], [0, 0.09, -1.93]]}]}, "ground_state": {"method": "r²SCAN", "program": "dft", "energy_above_hull_meV_per_atom": 0, "magnetic_order": "antiferromagnetic"}, "notes_on_the_results": {"notes": ["The remaining notes are on the crystal's structure and ground state.", "Without a U, the gap in r²SCAN of a compound with moments on an open d shell can be several times too narrow."]}, "run_times": {"this_property": ["HSE06 single point (16 atoms, 18 k-points, spin-polarised): 53 s on 16 vCPUs (Intel Xeon).", "HSE06 DFPT permittivity and Born charges with their ground state (16 atoms, 18 k-points, further k-points of its own for the field's response, spin-polarised): 21 min on 32 vCPUs (Intel Xeon).", "Together these used 11 vCPU-hours."]}}